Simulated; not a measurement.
{"formula": "Mg8RhGa2", "space_group": "C2/m", "property": "Bader charges", "method": {"name": "r²SCAN, with Bader's analysis of the density", "program": "our DFT code", "known_error": "In our tests on over 100 crystals, our DFT code's and VASP's mean charges of an element differed by 0.01 e in the median, and by about 0.3 e at most, in perchlorates, where our DFT code's match a calculation with all the electrons."}, "notes": ["A Bader charge is not an oxidation state: in a salt it's usually smaller, and in an alloy it also counts how the atoms share the space.", "Our own script averages the atoms' charges, and gives any maximum of the density on a bond between two like atoms of a non-metal or metalloid to those atoms.", "Electrons between the atoms, as in an electride, count as an atom's unless the density has a maximum there."], "values": {"mean_charges_e": {"Mg": 1.42, "Rh": -5.03, "Ga": -3.19}, "mean_basin_volumes_Å3": {"Mg": 7.8, "Rh": 57.5, "Ga": 46.8}}, "structure": {"cell": {"a": 15.328, "b": 4.557, "c": 6.692, "beta": 113.96}, "sites": [["Mg", "4i", 0.1026, 0, 0.4281], ["Mg", "4i", 0.1589, 0, 0.9247], ["Mg", "4i", 0.3173, 0, 0.748], ["Mg", "4i", 0.48, 0, 0.2101], ["Rh", "2a", 0, 0, 0], ["Ga", "4i", 0.3188, 0, 0.3238]], "relaxed_in": "r²SCAN", "starting_structure": "a calculated one from the Alexandria database"}, "ground_state": {"method": "r²SCAN", "program": "our DFT code", "energy_above_hull_meV_per_atom": 38, "magnetic_order": "none"}, "run_times": {"this_property": ["Our DFT code, r²SCAN single point with Bader charges (11 atoms, 432 k-points): 18 s on 16 vCPUs (AMD EPYC)."]}}